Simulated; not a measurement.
{"formula": "C10H10Cl4OTi2", "space_group": "P2_1/c", "property": "effective masses", "method": {"name": "r²SCAN+rVV10 without spin–orbit coupling or phonons, as the bare bands' conductivity masses, averaged over each edge's carriers at 300 K", "program": "The DFT code and BoltzTraP2 26.3.1"}, "notes": ["A carrier's mass is the harmonic mean over directions.", "The distance to the next band is the least at one k-point, among the states within 0.1 eV of the edge.", "Values are capped at 50 mₑ. A heavier mass is only rough, and the interpolation's noise can make it far too light.", "Coordinates of k are in the reciprocal axes of the conventional cell.", "The remaining notes are on the crystal's structure and ground state.", "In a crystal of molecules, the gap in r²SCAN+rVV10 was typically 35 to 45% narrower than by G₀W₀ in our tests."], "values": {"electron_mass_mₑ": 11, "electron_masses_by_direction_mₑ": {"at 2° from a": 4.5, "along b": 28, "at 2° from the normal to the ab plane": "over 50"}, "electron_density_of_states_mass_mₑ": 12, "effective_density_of_conduction_states_at_300_K_per_cm3": 1.1e+21, "conduction_bottom_at": "zone-boundary point k = (0, 0.5, 0)", "distance_to_the_next_conduction_band_eV": 0.0, "hole_mass_mₑ": 3.1, "hole_masses_by_direction_mₑ": {"along b": 1.1, "at 2° from a": 36, "at 2° from the normal to the ab plane": "over 50"}, "hole_density_of_states_mass_mₑ": 8.6, "effective_density_of_valence_states_at_300_K_per_cm3": 6.4e+20, "valence_top_at": "zone-boundary point k = (0, 0.5, 0.5)", "distance_to_the_next_valence_band_eV": 0.0}, "structure": {"cell": {"a": 7.486, "b": 9.862, "c": 11.915, "beta": 126.6}, "sites": [["Ti", "4e", 0.1708, 0.138, 0.112], ["H", "4e", 0.0226, 0.174, 0.3738], ["H", "4e", 0.2264, 0.1245, 0.7968], ["H", "4e", 0.1732, 0.7491, 0.8548], ["H", "4e", 0.2991, 0.721, 0.6154], ["H", "4e", 0.3434, 0.0776, 0.6264], ["C", "4e", 0.0196, 0.1752, 0.4633], ["C", "4e", 0.0811, 0.7146, 0.8927], ["C", "4e", 0.1286, 0.148, 0.6866], ["C", "4e", 0.1495, 0.7292, 0.0309], ["C", "4e", 0.1907, 0.1238, 0.5978], ["O", "2a", 0, 0, 0], ["Cl", "4e", 0.3075, 0.0598, 0.3266], ["Cl", "4e", 0.4644, 0.3766, 0.6045]], "relaxed_in": "r²SCAN+rVV10", "starting_structure": "a measured one from the Crystallography Open Database"}, "ground_state": {"method": "r²SCAN+rVV10", "program": "dft", "energy_above_hull_meV_per_atom": 128, "magnetic_order": "none"}, "notes_on_the_results": {"notes": ["The conduction band comes within 0.02 eV of its bottom at the zone-boundary point k = (0, 0.5, 0.5) too.", "Electrons, whose edge lies at the zone-boundary point k = (0, 0.5, 0): 4.46 mₑ at 2° from a, 28.3 along b and 72 at 2° from the normal to the ab plane, with a harmonic mean of 11.0. Their band comes within 0.02 eV of that edge at the zone-boundary point k = (0, 0.5, 0.5), where the gap counts as direct. Their density-of-states mass, with all bands and valleys, is 12.3 mₑ. Two bands meet at the edge, to within 5 meV.", "Holes, whose edge lies at the zone-boundary point k = (0, 0.5, 0.5): 1.07 mₑ along b, 35.6 at 2° from a and 72 at 2° from the normal to the ab plane, with a harmonic mean of 3.07. Their density-of-states mass, with all bands and valleys, is 8.64 mₑ. Two bands meet at the edge, to within 5 meV.", "The remaining notes are on the crystal's structure and ground state.", "Its volume ends 5% smaller than in the measured structure from which it began. The calculation leaves out thermal and zero-point expansion."], "on_the_method": {"known_error": "We have no test on crystals of molecules or on bands as narrow as its electrons' and holes', whose masses depend strongly on the functional, and whose real carriers often hop as small polarons."}}, "run_times": {"this_property": ["r²SCAN+rVV10 single point with band energies, 6 runs (54 atoms, 16 k-points): from 13 s (bands at 26 k-points) to 2.4 min (bands at 320 k-points) on 16 vCPUs, summing to 5.2 min.", "BoltzTraP2, band interpolation and Boltzmann transport (54 atoms, 14 bands, 427 irreducible k-points): 5 s on 4 vCPUs (AMD EPYC).", "Together these used 84 vCPU-minutes."]}}